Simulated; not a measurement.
{"formula": "YScO2Se", "space_group": "P2_1/m", "property": "Seebeck coefficient against doping and temperature", "of": {"carriers": "electrons"}, "method": {"name": "Boltzmann equation at a constant relaxation time, on r²SCAN's bands with spin–orbit coupling", "program": "The DFT code and BoltzTraP2 26.3.1", "known_error": "In our only tests with gaps over 1 eV in r²SCAN, on three oxides and TiCoSb, whose gaps reach 2.2 eV, it fell short of all 14 measured coefficients, typically by a third."}, "notes": ["BoltzTraP2 interpolated the bands from 496 k-points that symmetry leaves distinct, and misses further points near the edges by about 2 meV.", "Each mass is that of one parabolic band with as many electrons and the same conductivity or Seebeck coefficient.", "The values without an axis are for grains of all orientations side by side. In so low a symmetry the axes are the conductivity's principal ones, which are found anew at each doping and temperature.", "While one sign of carrier conducts, the coefficient depends on how the relaxation time changes with energy, and not on its length. The second set of values has scattering in proportion to the density of states, which in doped crystals missed measurements by more, nearly always falling short, and sometimes had the wrong sign.", "The highest power factor is sought among the dopings of 10¹⁷ to 10²¹ per cm³ that give the coefficient the carriers' own sign, and leave the Fermi level within 0.5 eV of the gap.", "Doping only moves the Fermi level in the static crystal's bands, which is crude at 10²¹ per cm³. Phonon drag and polarons are left out, and whether the crystal can be so doped or so heated isn't calculated.", "The remaining notes are on the crystal's structure and ground state.", "The gap in r²SCAN is typically 20 to 30% too narrow, by our tests."], "values": {"net_doping_per_cm3": [1e+18, 1e+19, 1e+20, 1e+21], "seebeck_coefficient_microvolt_per_K": {"300 K": [-523, -326, -148, -42], "600 K": [-618, -420, -230, -81], "900 K": [-674, -476, -282, -115]}, "seebeck_coefficient_with_scattering_by_density_of_states_microvolt_per_K": {"300 K": [-468, -274, -104, -18], "600 K": [-561, -364, -176, -37], "900 K": [-614, -416, -222, -57]}, "seebeck_coefficient_by_axis_microvolt_per_K": {"best conducting": {"300 K": [-525, -328, -149, -43], "600 K": [-620, -422, -231, -82], "900 K": [-676, -478, -284, -115]}, "second": {"300 K": [-520, -324, -145, -39], "600 K": [-615, -417, -226, -74], "900 K": [-668, -470, -275, -126]}, "third": {"300 K": [-521, -326, -149, -42], "600 K": [-618, -421, -230, -85], "900 K": [-679, -481, -287, -103]}}, "conductivity_over_relaxation_time_1e18_per_ohm_m_s": {"300 K": [0.035, 0.35, 3.4, 29], "600 K": [0.033, 0.33, 3.2, 28], "900 K": [0.03, 0.3, 3.0, 26]}, "conductivity_over_relaxation_time_by_axis_1e18_per_ohm_m_s": {"best conducting": {"300 K": [0.047, 0.47, 4.6, 40], "600 K": [0.044, 0.44, 4.4, 39], "900 K": [0.042, 0.41, 4.1, 36]}, "second": {"300 K": [0.031, 0.31, 3.0, 24], "600 K": [0.028, 0.28, 2.8, 23], "900 K": [0.026, 0.26, 2.5, 21]}, "third": {"300 K": [0.027, 0.27, 2.6, 22], "600 K": [0.026, 0.25, 2.5, 22], "900 K": [0.024, 0.24, 2.4, 21]}}, "fermi_level_above_the_conduction_band_bottom_eV": {"300 K": [-0.09, -0.03, 0.05, 0.25], "600 K": [-0.24, -0.12, 0.01, 0.24], "900 K": [-0.42, -0.24, -0.05, 0.22]}, "conductivity_mass_in_electron_masses": {"300 K": [0.8, 0.81, 0.83, 0.97], "600 K": [0.86, 0.86, 0.88, 1.0], "900 K": [0.93, 0.93, 0.94, 1.1]}, "seebeck_mass_in_electron_masses": {"300 K": [1.3, 1.3, 1.3, 1.4], "600 K": [1.3, 1.3, 1.3, 1.4], "900 K": [1.4, 1.4, 1.4, 1.4]}, "highest_power_factor_over_relaxation_time_1e10_W_per_m_K2_s": {"300 K": 7.5, "600 K": 21, "900 K": 36}, "doping_at_that_power_factor_per_cm3": {"300 K": 1e+20, "600 K": 4e+20, "900 K": 6e+20}, "seebeck_coefficient_at_that_power_factor_microvolt_per_K": {"300 K": -128, "600 K": -136, "900 K": -146}, "gap_of_these_bands_eV": 2.67}, "structure": {"cell": {"a": 6.378, "b": 3.935, "c": 7.322, "beta": 110.66}, "sites": [["Y", "2e", 0.1879, 0.25, 0.4343], ["Sc", "2e", 0.1562, 0.25, 0.9269], ["O", "2e", 0.9691, 0.25, 0.1038], ["O", "2e", 0.9861, 0.25, 0.6333], ["Se", "2e", 0.5328, 0.25, 0.2551]], "relaxed_in": "r²SCAN", "starting_structure": "a calculated one from the Alexandria database"}, "ground_state": {"method": "r²SCAN", "program": "dft", "energy_above_hull_meV_per_atom": 5, "magnetic_order": "none"}, "notes_on_the_results": {"notes": ["The bands have a gap of 2.67 eV, against a gap of 2.70 eV without spin–orbit coupling.", "Within 0.3 eV of their bottom, the conduction bands have minima at a point near k = (0.5, 0.46, −0.5) (2 valleys). Here k is in the reciprocal axes of the conventional cell. Valleys with a barrier of under 15 meV between them count as one."]}, "run_times": {"this_property": ["r²SCAN+SOC single point with band energies, 3 runs (10 atoms, 54 k-points): from 15 s (bands at 64 k-points) to 34 s (bands at 218 k-points) on 16 vCPUs (AMD EPYC), summing to 79 s.", "BoltzTraP2, band interpolation and Boltzmann transport (10 atoms, 10 bands, 496 irreducible k-points): 7 s on 4 vCPUs (AMD EPYC).", "BoltzTraP2, band interpolation and search for valleys (10 atoms, 10 bands, 496 irreducible k-points): 4 s on 4 vCPUs (AMD EPYC).", "Together these used 22 vCPU-minutes."]}}